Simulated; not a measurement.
{"formula": "RbLaSnS4", "space_group": "P2_1/m", "property": "relaxed structure and formation energy", "method": {"name": "r²SCAN+rVV10", "program": "dft"}, "notes": ["A learned potential took the relaxation's first steps, and DFT finished it. No distortion of lower symmetry was looked for, except any that an order of spins or orbitals brings, so the crystal may be unstable against one.", "The values with spin–orbit coupling rest on a further run, with no atom moved. All the others leave it out.", "The hull is built from a list of measured and predicted phases of these elements, in the same method. Most of those were relaxed by a learned potential and then loosely by DFT, which in a few left the potential's cell as it was.", "A label such as S1 counts that element's sites, in the structure's order.", "Our list of phases has no other structure of this formula, so none was compared.", "The gap in r²SCAN+rVV10 is typically 20 to 30% too narrow, by our tests."], "structure": {"cell": {"a": 6.898, "b": 6.849, "c": 9.022, "beta": 107.89}, "sites": [["Rb", "2e", 0.2413, 0.25, 0.4402], ["La", "2e", 0.2705, 0.25, 0.9446], ["Sn", "2e", 0.7255, 0.25, 0.8203], ["S", "2e", 0.9292, 0.25, 0.6535], ["S", "2e", 0.9393, 0.25, 0.0843], ["S", "4f", 0.488, 0.5134, 0.7861]], "relaxed_in": "r²SCAN+rVV10", "before_relaxation": {"source": "a calculated one from the Alexandria database", "space_group": "P2_1/m", "cell": {"a": 6.987, "b": 6.98, "c": 9.273, "beta": 107.18}, "sites": [["Rb", "2e", 0.2339, 0.25, 0.4376], ["La", "2e", 0.2747, 0.25, 0.9462], ["Sn", "2e", 0.7333, 0.25, 0.8284], ["S", "2e", 0.9396, 0.25, 0.6656], ["S", "2e", 0.9481, 0.25, 0.0835], ["S", "4f", 0.496, 0.5107, 0.7945]]}}, "values": {"formation_energy_eV_per_atom": -1.49, "energy_above_hull_meV_per_atom": 31, "cohesive_energy_eV_per_atom": 4.47, "band_gap_eV": 2.49, "gap_is_direct": false, "least_direct_gap_eV": 2.68, "density_g_per_cm3": 3.86, "volume_Å3_per_atom": 28.97, "magnetic_order": "none", "formation_energy_with_spin_orbit_eV_per_atom": -1.489, "band_gap_with_spin_orbit_eV": 2.49, "least_direct_gap_with_spin_orbit_eV": 2.68, "dimensions_of_bonding": 3, "is_polar": false, "nearest_neighbours_Å": {"Sn–S": 2.35, "La–S": 2.93, "Rb–S": 3.25}, "neighbours": {"Rb": "8 S at 3.25 to 3.63 Å", "La": "8 S (6 at 2.93 to 2.98 and 2 at 3.70 Å) and 2 Sn at 3.58 and 3.64 Å [1 more S at 4.39 Å]", "Sn": "4 S (1 at 2.35 and 3 at 2.39 Å) [SnS₄ tetrahedron, angles 98 to 116°]", "S1": "1 Sn at 2.35 Å, 1 La at 2.94 Å and 3 Rb (1 at 3.30 and 2 at 3.63 Å)", "S2": "1 Sn at 2.39 Å, 3 La (1 at 2.93 and 2 at 3.70 Å) and 1 Rb at 3.25 Å", "S3": "1 Sn at 2.39 Å, 2 La at 2.97 and 2.98 Å and 2 Rb at 3.55 Å"}, "shortest_distances_of_other_pairs_Å": {"Rb–Sn": 3.98}, "lowest_mixture_of_other_formulas": [{"formula": "La2SnS5", "space_group": "Pbam", "share_of_atoms": 0.571, "formation_energy_eV_per_atom": -1.824, "structure_is_from": "the Materials Project"}, {"formula": "Rb2SnS3", "space_group": "P-1", "share_of_atoms": 0.429, "formation_energy_eV_per_atom": -1.118, "structure_is_by_analogy": true}], "energy_above_that_mixture_meV_per_atom": 31}, "notes_on_the_results": {"notes": ["Through its 8 S, La shares edges with 4 La and 4 Sn, and corners with 2 La. Through its 4 S, Sn shares edges with 4 La. That count leaves out Rb.", "The formation energy is relative to bcc Rb, double hcp La, grey Sn and orthorhombic S₈.", "No moments survive from a start with parallel spins.", "The band gap is indirect, from Γ to the zone-boundary point k = (0.5, 0, 0). The least direct gap lies at a point near k = (0.4, 0, −0.1). Here k is in the reciprocal axes of the conventional cell."], "on_the_method": {"known_error": "On compounds with a large volume per atom in our tests, it missed measured formation enthalpies by 0.06 eV per atom and volumes by 1.7% on average. Its competing phases and elements may have used any of our builds. Put on one zero, their energies agreed within 0.13 meV per atom in nine of ten, but about one magnetic run in fifty ended in another state."}}, "run_times": {"relaxation_and_ground_state": ["The learned potential PET-MAD, first guess at the structure, which DFT may not use (14 atoms): 14 s on 4 vCPUs (AMD EPYC).", "r²SCAN+rVV10 single point, 2 runs (14 atoms): 10 s (18 k-points) and 16 s (24 k-points, spin-polarised) on 4 vCPUs.", "r²SCAN+rVV10 single point (14 atoms, 96 k-points): 7 s on 16 vCPUs (Intel Xeon).", "r²SCAN+rVV10 relaxation (14 atoms, 24 k-points, 6 steps): 16 s on 16 vCPUs (Intel Xeon).", "r²SCAN+rVV10 single point with band energies, 2 runs (14 atoms, 24 k-points): 7 s (bands at 23 k-points) and 9 s (bands at 76 k-points) on 16 vCPUs (Intel Xeon).", "r²SCAN+rVV10 single point with band energies (14 atoms, 24 k-points, bands at 11 k-points): 10 s on 4 vCPUs (AMD EPYC).", "r²SCAN+rVV10+SOC single point with band energies (14 atoms, 18 k-points, bands at 14 k-points): 18 s on 16 vCPUs (Intel Xeon).", "Together these used 19 vCPU-minutes."]}}